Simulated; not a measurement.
{"formula": "Zn3SnSb3", "space_group": "R-3", "property": "optical response and colour of a metal", "method": {"name": "r²SCAN+rVV10", "program": "dft", "known_error": "In our tests on 21 metals, its reflectance near 633 nm missed the measured one by 4 percentage points in the median, but by 19 to 28 in copper, TiN and AuAl₂, and in an earlier test by 38 in VN."}, "notes": ["The spectrum is that of independent particles, without local fields or spin–orbit coupling. The free electrons' damping isn't calculated, but taken as 0.1 eV. The transitions between bands are smeared by 0.1 eV, and their lifetimes, which would smooth peaks and dips, are left out.", "A reflectance is a flat surface's at normal incidence, and the colour is that of its mirror reflection in daylight. They and ε are means over polarisations. The film is free-standing and has that mean ε, and the sunlight is AM1.5G. The sphere is far smaller than the wavelength, and a value for a range is a mean over photon energy.", "The lowest plasmon is taken as the first energy at which ε₁ rises through zero with an ε₂ under 2, or under 5 if that zero is sharp. The strongest peak of energy loss can lie far higher. Over 8 eV ε₁ often grazes zero, so the plasmon can be many eV wide, and another zero could have counted. Its energy hasn't been tested against measurement."], "values": {"unscreened_plasma_energy_of_free_electrons_eV": 3.26, "least_unscreened_plasma_energy_over_polarisations_eV": 2.39, "polarisation_of_plasmon_and_onset": "across c", "lowest_plasmon_eV": 14.15, "interband_onset_eV": null, "reflectance_percent": {"450 nm": 63, "550 nm": 59, "633 nm": 58, "650 nm": 57}, "permittivity_at_633_nm": {"ε1": 8.7, "ε2": 32}, "interband_ε2": {"0.5 eV": 65, "0.75 eV": 35, "1 eV": 23, "1.25 eV": 18, "1.5 eV": 23, "2 eV": 32, "3 eV": 18, "5 eV": 7.0}, "colour_CIELAB": {"L*": 81, "a*": 0, "b*": -3, "C*": 3}, "sunlight_absorbed_by_an_opaque_piece_percent": 42, "daylight_through_a_10_nm_film_percent": 13, "width_of_hyperbolic_range_eV": 0.0, "absorption_of_a_small_sphere_in_water_um2_per_um3": {"400 to 700 nm": 10, "700 to 1350 nm": 4.8}, "mean_interband_ε2_from_800_to_2500_nm": 29}, "structure": {"cell": {"a": 7.431, "c": 22.341}, "sites": [["Zn", "18f", 0.0058, 0.3243, 0.4632], ["Sn", "6c", 0, 0, 0.3367], ["Sb", "18f", 0.004, 0.3441, 0.5855]], "relaxed_in": "r²SCAN+rVV10", "starting_structure": "a calculated one from the Alexandria database"}, "ground_state": {"method": "r²SCAN+rVV10", "program": "dft", "energy_above_hull_meV_per_atom": 98, "magnetic_order": "none"}, "notes_on_the_results": {"notes": ["The free electrons' plasma energy is 3.26 eV (3.6 across c and 2.4 along c). The plasmon is given for light polarised across c, where the crystal conducts best. That polarisation's ε₁ first rises through zero at 1.18 eV, but with an ε₂ of 17 that is too damped to count as a plasmon. The lowest zero that is sharp, or has little loss, is the plasmon at 14.15 eV.", "Up to 8 eV, the mean ε₂ of the transitions between bands has a local peak of 32 at 2.0 eV. For light polarised across c, the ε₂ of the transitions between bands is already over 1 at 0.3 eV, the lowest energy that is looked at, so no onset is given. A clear window, in which it stays under 1 just above the plasmon, is looked for only where the plasmon lies under 5 eV.", "At 633 nm, depending on the polarisation, it reflects 57% across c and 60% along c, a contrast of 3 points.", "Between 0.5 and 5 eV, a small sphere of it in water absorbs with its most prominent peak at 1.19 eV, where its cross-section for each volume is 5.6 μm² per μm³ and ε is 0.42 + 17i for the polarisation that absorbs most. By 5 eV that cross-section has risen further, to 72. The sphere's plasmon needs ε₁ near −3.5 and a small ε₂.", "From 0.3 eV, the lowest energy that is looked at, to 1.18 eV, ε₁ is negative for one polarisation and positive for another, and that is the widest of several such stretches. But to count as hyperbolic it has to be larger in size than ε₂ in both, and no such range is 0.05 eV wide. Within that stretch it comes nearest at 0.90 eV, where ε is −13 + 28i across c and 13 + 26i along c."]}, "run_times": {"this_property": ["r²SCAN+rVV10 single point with independent-particle optics (14 atoms, 196 k-points, 195 bands, k·p interpolation between the k-points): 41 s on 16 vCPUs (AMD EPYC)."]}}